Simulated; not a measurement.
{"series": "The residual resistivity of aluminides with Mo on sites of Al, about 12 for each 100 of all the crystal's sites", "what_changes": "the host", "about": "These values are gathered from the members' own records, and the series may have further members that aren't given here. A pair of members is compared in the methods that have both. The methods disagree on it if two put it in opposite orders, each by more than any stated margin, and it's otherwise too close to tell if one is within that margin. Signs are counted likewise. A percentage is null where the mean size is within the margin. Agreement between methods doesn't show that they're right.", "quantities": [{"quantity": "the residual resistivity, in µΩ·cm", "methods_and_checks": ["The Kubo–Greenwood formula on plane-wave DFT in VASP, with our own extrapolation from an added scattering rate η to none, in three random supercells of about 200 sites, with their atoms at rest after relaxations by a learned potential and then PBEsol. The cells' scatter leaves a value unsure by several per cent or more, in all the methods alike, so close members' order is unsure. We didn't calculate whether a crystal would hold so much disorder. We compared about 680 of our results with about 3 defects for each 100 sites, in PBEsol, with the dilute limit by another method and program, which they needn't match exactly. In hosts with ample carriers, about 530 defects with no spin gave a median of 0.99 times that limit, with four fifths between 0.78 and 1.22 times, and all between 0.3 and 2.5. Another 70 weak scatterers, whose limit is under 5 µΩ·cm, gave 0.8 to 2.3 times, and 34 that were run with spin 0.2 to 1.9. In semimetals and other hosts with few carriers, 46 gave 0.1 to 3.3 times. That leaves out the cases that we call unresolved and ten whose guests lay in another place, and no larger amount was compared. The functionals share these errors, so their spread is no bound on them. This method narrowly passed its lab check on crystals. r²SCAN (or PBEsol, for three with moments) was off by a factor of 1.32 on average, where our limit for passing is 1.35, against the measured residual resistivities of 21 crystals with 2 to 26% of vacancies or solutes. It gave 0.6 to 1.3 times the measured value, but 3.5 times for one nitride whose perfect crystal is unstable. It put in the right order all ten pairs that differ only in amount, and whose measured values differ by over 20%. None had interstitials or exchanged atoms, and none was of NiAl, TiN, Ru, Mo, Rh or Ir."], "members": [{"member": "CuAl2 (θ phase), with 11.9 for each 100 of all its sites, which is 18% of its Al sites", "note": "A cell changed its shape by 3%, which a film's surroundings might not allow.", "r²SCAN": 138.0, "PBEsol": 132.0, "LDA": 130.0}, {"member": "RuAl (CsCl type), with 11.8 for each 100 of all its sites, which is 24% of its Al sites", "r²SCAN": 152.0, "PBEsol": 135.0, "LDA": 134.0}], "agreement": {"margin": 2.0, "all methods": {"on_each_member's_sign": {"agree": 2, "disagree": 0}, "on_each_pair's_order": {"agree": 1, "disagree": 0}}, "PBEsol against r²SCAN": {"on_each_member's_sign": {"agree": 2, "disagree": 0}, "on_each_pair's_order": {"agree": 1, "disagree": 0}, "mean_difference": -11.5, "mean_absolute_difference_as_percent_of_the_mean_size": 7.9, "mean_absolute_difference_in_changes_between_members_as_percent_of_their_mean_size": 78.6}, "LDA against r²SCAN": {"on_each_member's_sign": {"agree": 2, "disagree": 0}, "on_each_pair's_order": {"agree": 1, "disagree": 0}, "mean_difference": -13.0, "mean_absolute_difference_as_percent_of_the_mean_size": 9.0, "mean_absolute_difference_in_changes_between_members_as_percent_of_their_mean_size": 71.4}}}]}